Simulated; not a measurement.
{"formula": "Zr5C4N", "space_group": "R-3m", "property": "plasma frequency and Fermi velocity", "method": {"name": "r²SCAN", "program": "The DFT code and BoltzTraP2 26.3.1", "known_error": "In our tests on 28 metals, its plasma frequencies missed the measured ones by 13% in the median and were mostly too high, most of all in the magnets Fe and FeSn, at 1.7 and 2.6 times the measured."}, "notes": ["BoltzTraP2 interpolated the bands from 165 irreducible k-points. The sums over the Fermi surface are at 300 K, without spin–orbit coupling. The plasma frequency is Drude's, unscreened. All electrons are taken to have one mean free path λ, which isn't calculated. Correlations that make electrons heavier are left out."], "structure": {"cell": {"a": 3.319, "c": 40.554}, "sites": [["Zr", "3a", 0, 0, 0], ["Zr", "6c", 0, 0, 0.2007], ["Zr", "6c", 0, 0, 0.3996], ["C", "6c", 0, 0, 0.1017], ["C", "6c", 0, 0, 0.2995], ["N", "3b", 0, 0, 0.5]], "relaxed_in": "r²SCAN", "starting_structure": "a calculated one, made by putting other elements into a structure from the Materials Project or the Crystallography Open Database and relaxing it with the learned potential PET-OMat"}, "values": {"plasma_frequency_eV": 4.06, "rms_fermi_velocity_1e5_m_per_s": 6.92, "resistivity_times_mean_free_path_1e-16_ohm_m2": 22.7, "lowest_plasma_frequency_eV": 3.19, "highest_plasma_frequency_eV": 4.44, "resistivity_times_mean_free_path_along_best_axis_1e-16_ohm_m2": 19.7, "resistivity_times_mean_free_path_along_worst_axis_1e-16_ohm_m2": 33.1}, "ground_state": {"method": "r²SCAN", "program": "dft", "energy_above_hull_meV_per_atom": 10, "magnetic_order": "none"}, "notes_on_the_results": {"notes": ["The plasma frequency is 4.44 eV in the ab plane and 3.19 along c, with a root mean square of 4.06. On their own k-mesh, these sums have 0.17 states per eV and atom at the Fermi level.", "The resistivity times λ is 19.7 × 10⁻¹⁶ Ω m² in the ab plane and 33.1 along c, with a harmonic mean of 22.7.", "The remaining notes are on the crystal's structure and ground state.", "Another structure of this formula, one from Alexandria in space group Immm, lies 10 meV per atom below the crystal."]}, "run_times": {"this_property": ["r²SCAN single point with band energies (10 atoms, 361 k-points, bands at 72 k-points): 12 s on 4 vCPUs (AMD EPYC).", "r²SCAN single point with band energies, 2 runs (10 atoms, 361 k-points): 7 s (bands at 165 k-points) and 10 s (bands at 320 k-points) on 16 vCPUs (AMD EPYC).", "BoltzTraP2, band interpolation and Boltzmann transport, 2 runs (10 atoms, 5 bands): 6 s (72 irreducible k-points) and 7 s (165 irreducible k-points) on 4 vCPUs (AMD EPYC).", "Together these used 6.2 vCPU-minutes."]}}